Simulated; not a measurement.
{"formula": "Na2P2S6", "space_group": "P2_1/m", "property": "relaxed structure and formation energy", "method": {"name": "r²SCAN", "program": "dft", "known_error": "On compounds other than oxides and halides in our tests, it missed measured formation enthalpies by 0.06 eV per atom and volumes by 1.6% on average. Its competing phases and elements may have used any of our builds. Put on one zero, their energies agreed within 0.13 meV per atom in nine of ten, but about one magnetic run in fifty ended in another state."}, "notes": ["The hull is built from a list of measured and predicted phases of these elements, in the same method. Most of those were relaxed by a learned potential and then loosely by DFT, which in a few left the potential's cell as it was.", "A label such as P1 counts that element's sites, in the structure's order.", "The formation energy is relative to bcc Na, black P (measured enthalpies usually start from red P or else from white P, which lies higher) and orthorhombic S₈.", "The gap in r²SCAN is typically 20 to 30% too narrow, by our tests."], "caution": "Some of these results are doubtful; see the notes after them.", "structure": {"cell": {"a": 6.742, "b": 7.89, "c": 9.062, "beta": 91.44}, "sites": [["Na", "4f", 0.1949, 0.0155, 0.3011], ["P", "2e", 0.7155, 0.25, 0.3754], ["P", "2e", 0.8344, 0.25, 0.0688], ["S", "2e", 0.1277, 0.25, 0.0571], ["S", "2e", 0.4578, 0.25, 0.4754], ["S", "2e", 0.6695, 0.25, 0.8871], ["S", "2e", 0.9554, 0.25, 0.5095], ["S", "4f", 0.2639, 0.5529, 0.7836]], "relaxed_in": "r²SCAN", "before_relaxation": {"source": "a calculated one from the Materials Project", "space_group": "P2_1/m", "cell": {"a": 6.74, "b": 7.891, "c": 9.133, "beta": 90.22}, "sites": [["Na", "4f", 0.2131, 0.0136, 0.2907], ["P", "2e", 0.7126, 0.25, 0.3877], ["P", "2e", 0.823, 0.25, 0.0766], ["S", "2e", 0.1173, 0.25, 0.0489], ["S", "2e", 0.4488, 0.25, 0.4864], ["S", "2e", 0.645, 0.25, 0.9036], ["S", "2e", 0.9502, 0.25, 0.5203], ["S", "4f", 0.2654, 0.5515, 0.7717]]}}, "values": {"formation_energy_eV_per_atom": -0.697, "energy_above_hull_meV_per_atom": 0, "cohesive_energy_eV_per_atom": 3.36, "band_gap_eV": 2.39, "gap_is_direct": false, "least_direct_gap_eV": 2.43, "density_g_per_cm3": 2.07, "volume_Å3_per_atom": 24.1, "magnetic_order": "none", "dimensions_of_bonding": 3, "is_polar": false, "nearest_neighbours_Å": {"P–S": 1.96, "Na–S": 2.87}, "neighbours": {"Na": "6 S at 2.87 to 3.18 Å [2 more S at 3.71 to 3.76 Å]", "P1 and P2": "4 S at 1.96 to 2.17 Å", "S1, S2 and S3": "1 P at 1.96 to 1.98 Å and 2 Na at 2.87 to 2.99 Å", "S4": "1 P at 2.00 Å and 4 Na (2 at 2.91 and 2 at 3.12 Å)", "S5": "2 P at 2.13 and 2.17 Å (85° apart) and 1 Na at 3.18 Å"}, "shortest_distances_of_other_pairs_Å": {"Na–Na": 3.7}, "lowest_mixture_of_other_formulas": [{"formula": "Na4P2S6", "space_group": "C2/m", "share_of_atoms": 0.6, "formation_energy_eV_per_atom": -1.012, "structure_is_from": "the Materials Project"}, {"formula": "P2S7", "space_group": "P2_1/c", "share_of_atoms": 0.225, "formation_energy_eV_per_atom": -0.178, "structure_is_from": "the Materials Project"}, {"formula": "P4S10", "space_group": "P-1", "share_of_atoms": 0.175, "formation_energy_eV_per_atom": -0.221, "structure_is_from": "the Materials Project"}], "energy_above_that_mixture_meV_per_atom": -11}, "notes_on_the_results": {"notes": ["DFT reaches this structure both by itself and after a learned potential has taken the relaxation's first steps. No distortion of lower symmetry was looked for, except any that an order of spins or orbitals brings, so the crystal may be unstable against one.", "Through its 6 S, Na shares a face with 1 Na, edges with 2 Na and 2 P, and corners with 2 Na (Na–S–Na 168°) and 3 P. Through its 4 S, P1 shares edges with 2 Na and 1 P, and corners with 4 Na. Through its 4 S, P2 shares edges with 2 Na and 1 P, and corners with 2 Na.", "Another structure of this formula, one built by analogy with a form of LiPS₃, in space group C2/m, lies 1 meV per atom above the crystal, which counts as a tie, and has nearly the same volume.", "No moments survive from a start with parallel spins.", "The band gap is indirect, from the zone-boundary point k = (0, 0, 0.5) to the zone-boundary point k = (0.5, 0, −0.5). The least direct gap lies at Γ. Here k is in the reciprocal axes of the conventional cell."]}, "run_times": {"relaxation_and_ground_state": ["r²SCAN single point, 2 runs (20 atoms, 24 k-points, spin-polarised): 14 to 16 s each on 4 vCPUs (AMD EPYC).", "r²SCAN single point (20 atoms, 80 k-points): 10 s on 16 vCPUs (AMD EPYC).", "r²SCAN relaxation, 2 runs (20 atoms): 9 s (24 k-points, 7 steps) and 10 s (12 k-points, 6 steps) on 16 vCPUs (AMD EPYC).", "r²SCAN single point with band energies, 2 runs (20 atoms, 24 k-points): 6 s (bands at 28 k-points) and 11 s (bands at 70 k-points) on 16 vCPUs (AMD EPYC).", "r²SCAN single point with band energies (20 atoms, 24 k-points, bands at 10 k-points): 12 s on 4 vCPUs (AMD EPYC).", "Together these used 15 vCPU-minutes."]}}